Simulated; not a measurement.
{"formula": "Ba2BiScS5", "space_group": "Cmc2_1", "property": "orbital make-up of the electronic states", "method": {"name": "r²SCAN+rVV10, with Löwdin's projections of the states", "program": "our DFT code", "known_error": "In our tests on 61 crystals, our DFT code and VASP agreed within 0.05 eV on a centre and 1 point on a share nine times in ten, but another choice of orbitals often changes a share by 10 to 60% of itself, and typically moves a centre by 0.1 eV, or by 0.3 for an early metal's d and 0.7 for a metal's p."}, "notes": ["Our DFT code projects the states on free atoms' orbitals, made orthogonal by Löwdin's method, and our own script averages over energy, so counts and shares are approximate.", "A shell's centre is the mean energy of the middle 80% of its filled states, over all its element's atoms, and its marks are the means around their 10% and 90% points. Its count includes its share of the bonds, so a formally empty shell has one too.", "Energies are from the valence-band top, and states are counted down to −17 eV. A shell may have gaps between its marks, so its centre is a mean and needn't be a level. Weight in a distant band can pull a mark far out, and the centre too.", "The shares of the highest filled and the lowest empty state are means over any states that are degenerate with them. Those within 0.3 eV can differ, since a flatter band nearby can outweigh that state.", "The rest of the states lies in shells that aren't named, such as most elements' outer s, or in no orbital, as between the atoms. Most metals' empty p shells aren't projected on, so their neighbours' counts and shares take in part of that weight.", "The empty d shell of Ba is projected on for the shares, and not for the counts.", "The d shells of Ba and Sc are wide enough to take in part of the neighbours' states, so their weight in the filled states can be too high.", "These states are calculated without spin–orbit coupling, which would split Ba 5p and Bi 6p.", "The remaining notes are on the crystal's structure and ground state.", "Without spin–orbit coupling, the gap in r²SCAN+rVV10 of a compound of Pb, Bi or Po can be far wider than the real one, as it is in PbTe and Bi₂Te₃.", "With spin–orbit coupling a gap in r²SCAN+rVV10 is usually too narrow, so it needn't be nearer the real one than the gap without."], "values": {"filled_shells": {"Ba 5p": {"electrons_per_atom": 6.0, "centre_eV": -12.73, "lower_mark_eV": -13.5, "upper_mark_eV": -11.6}, "Bi 6s": {"electrons_per_atom": 1.9, "centre_eV": -10.51, "lower_mark_eV": -14.3, "upper_mark_eV": -2.7}, "Bi 6p": {"electrons_per_atom": 2.2, "centre_eV": null, "lower_mark_eV": null, "upper_mark_eV": -2.5}, "Sc 3d": {"electrons_per_atom": 1.6, "centre_eV": null, "lower_mark_eV": null, "upper_mark_eV": -1.6}, "S 3p": {"electrons_per_atom": 5.0, "centre_eV": -2.52, "lower_mark_eV": -4.3, "upper_mark_eV": -1.2}}, "shares_within_0.3_eV_of_the_valence_band_top_percent": {"S 3p": 79, "Bi 6s": 10, "Sc 3d": 3, "Ba 5d": 3, "Bi 6p": 2, "the rest": 3}, "shares_within_0.3_eV_of_the_conduction_band_bottom_percent": {"Sc 3d": 31, "Bi 6p": 23, "Ba 5d": 19, "S 3p": 16, "the rest": 10}, "shares_of_the_highest_filled_state_percent": {"S 3p": 81, "Bi 6s": 10, "Sc 3d": 2, "Ba 5d": 2, "Bi 6p": 2, "the rest": 3}, "shares_of_the_lowest_empty_state_percent": {"Bi 6p": 41, "S 3p": 22, "Ba 5d": 18, "Sc 3d": 6, "the rest": 13}}, "structure": {"cell": {"a": 4.137, "b": 17.359, "c": 13.303}, "sites": [["Ba", "4a", 0, 0.1065, 0], ["Ba", "4a", 0, 0.1449, 0.3774], ["Bi", "4a", 0, 0.4658, 0.2258], ["Sc", "4a", 0, 0.2154, 0.6571], ["S", "4a", 0, 0.07, 0.6078], ["S", "4a", 0, 0.2786, 0.0336], ["S", "4a", 0, 0.318, 0.2901], ["S", "4a", 0, 0.36, 0.6848], ["S", "4a", 0, 0.4893, 0.9167]], "relaxed_in": "r²SCAN+rVV10", "starting_structure": "a calculated one from the Alexandria database"}, "ground_state": {"method": "r²SCAN+rVV10", "program": "our DFT code", "energy_above_hull_meV_per_atom": 98, "magnetic_order": "none"}, "notes_on_the_results": {"notes": ["Part of Bi 6p lies far down, among the s bands, which pull its lower mark down to −12.7 eV, and can pull its centre too, which comes out at −4.99 eV, so neither is given as a value.", "Part of Sc 3d lies far down, among the s bands, which pull its lower mark down to −9.5 eV, and can pull its centre too, which comes out at −3.07 eV, so neither is given as a value.", "The highest energy at which Ba 5p holds most of the states is −12.46 eV, with no empty range between that and the next filled states."]}, "run_times": {"this_property": ["Our DFT code, r²SCAN+rVV10 single point with density of states, 2 runs (18 atoms, 108 k-points, 980-point k-mesh for the density of states): 2.0 to 2.1 min each on 16 vCPUs (AMD EPYC).", "Of these, the runs added for the analysis of the shells (methods run: r²SCAN+rVV10) used 34 vCPU-minutes.", "Of these, the runs added for the analysis of the band edges (methods run: r²SCAN+rVV10) used 31 vCPU-minutes.", "A calculation may also rest on runs that weren't added for it."]}}